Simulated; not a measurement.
{"formula": "Cs2NaYI6", "space_group": "Fm-3m", "property": "relaxed structure and formation energy", "method": {"name": "r²SCAN+rVV10", "program": "our DFT code"}, "notes": ["A learned potential took the relaxation's first steps, and DFT finished it. No distortion of lower symmetry was looked for, except any that an order of spins or orbitals brings, so the crystal may be unstable against one.", "The values with spin–orbit coupling rest on a further run, with no atom moved. All the others leave it out. In our tests on six compounds, our DFT code and VASP differed by 0.01 eV per atom on average in the coupling's effect on the formation energy.", "The hull is built from a list of measured and predicted phases of these elements, in the same method. Most of those were relaxed by a learned potential and then loosely by DFT, which in a few left the potential's cell as it was.", "In our tests the cohesive energies of 22 transition metals missed by 0.4 eV per atom on average, and a compound carries its elements' errors in proportion.", "The formation energy is relative to bcc Cs, bcc Na, hcp Y (ferromagnetic in r²SCAN+rVV10, unlike the real metal; the moments lower that metal by about 40 meV per Y atom) and solid I₂.", "Our list of phases has no other structure of this formula, so none was compared.", "The relaxed crystal is itself among the listed phases, one from the Materials Project.", "The gap of a halide in r²SCAN+rVV10 is typically 25 to 35% too narrow, by our tests.", "With spin–orbit coupling a gap in r²SCAN+rVV10 is usually too narrow, so it needn't be nearer the real one than the gap without."], "structure": {"cell": {"a": 12.108}, "sites": [["Cs", "8c", 0.25, 0.25, 0.25], ["Na", "4a", 0, 0, 0], ["Y", "4b", 0.5, 0.5, 0.5], ["I", "24e", 0.2528, 0, 0]], "relaxed_in": "r²SCAN+rVV10", "before_relaxation": {"source": "a calculated one from the Materials Project", "space_group": "Fm-3m", "cell": {"a": 12.397}, "sites": [["Cs", "8c", 0.25, 0.25, 0.25], ["Na", "4a", 0, 0, 0], ["Y", "4b", 0.5, 0.5, 0.5], ["I", "24e", 0.2558, 0, 0]]}}, "values": {"formation_energy_eV_per_atom": -1.683, "energy_above_hull_meV_per_atom": 10, "cohesive_energy_eV_per_atom": 3.26, "band_gap_eV": 3.53, "gap_is_direct": true, "least_direct_gap_eV": 3.53, "density_g_per_cm3": 4.26, "volume_Å3_per_atom": 44.38, "magnetic_order": "none", "formation_energy_with_spin_orbit_eV_per_atom": -1.667, "band_gap_with_spin_orbit_eV": 3.31, "least_direct_gap_with_spin_orbit_eV": 3.31, "dimensions_of_bonding": 3, "is_polar": false, "nearest_neighbours_Å": {"Y–I": 2.99, "Na–I": 3.06, "Cs–I": 4.28}, "neighbours": {"Cs": "12 I at 4.28 Å [CsI₁₂ cuboctahedron]", "Na": "6 I at 3.06 Å [NaI₆ octahedron]", "Y": "6 I at 2.99 Å [YI₆ octahedron]", "I": "1 Y at 2.99 Å, 1 Na at 3.06 Å and 4 Cs at 4.28 Å"}, "lowest_mixture_of_other_formulas": [{"formula": "Cs3YI6", "space_group": "P4_2/m", "share_of_atoms": 0.667, "formation_energy_eV_per_atom": -1.773, "structure_is_by_analogy": true}, {"formula": "NaI", "space_group": "Fm-3m", "share_of_atoms": 0.2, "formation_energy_eV_per_atom": -1.472, "structure_is_from": "the Materials Project"}, {"formula": "YI3", "space_group": "R-3", "share_of_atoms": 0.133, "formation_energy_eV_per_atom": -1.624, "structure_is_from": "the Materials Project"}], "energy_above_that_mixture_meV_per_atom": 10}, "measured": ["Measured on Cs2NaYI6 (P21/c): optical gap 3.65 eV (powder, diffuse reflectance)."], "notes_on_the_results": {"notes": ["Through its 6 I, Na shares corners with 6 Y. Through its 6 I, Y shares corners with 6 Na. That count leaves out Cs.", "No moments survive from a start with parallel spins.", "The band gap is direct, at Γ."], "on_the_method": {"known_error": "On compounds with a large volume per atom in our tests, it missed measured formation enthalpies by 0.06 eV per atom and volumes by 1.7% on average. Its competing phases and elements may have used any of our builds. Put on one zero, their energies agreed within 0.13 meV per atom in nine of ten, but about one magnetic run in fifty ended in another state."}}, "run_times": {"relaxation_and_ground_state": ["The learned potential PET-MAD, first guess at the structure, which DFT may not use (10 atoms): 18 s on 4 vCPUs (AMD EPYC).", "Our DFT code, r²SCAN+rVV10 single point, 2 runs (10 atoms): 8 s (16 k-points) and 14 s (3×3×3 k-mesh, spin-polarised) on 4 vCPUs (Intel Xeon).", "Our DFT code, r²SCAN+rVV10 relaxation (10 atoms, 3×3×3 k-mesh, 5 steps): 10 s on 4 vCPUs (Intel Xeon).", "Our DFT code, r²SCAN+rVV10 relaxation (10 atoms, 5×5×5 k-mesh, 2 steps): 9 s on 16 vCPUs (Intel Xeon).", "Our DFT code, r²SCAN+rVV10 single point with band energies, 2 runs (10 atoms, 3×3×3 k-mesh): 9 s (bands at 2 k-points) and 21 s (bands at 22 k-points) on 4 vCPUs (Intel Xeon).", "Our DFT code, r²SCAN+rVV10+SOC single point with band energies, 2 runs (10 atoms, 16 k-points): 6 s (bands at 6 k-points) and 9 s (with a search for the band edges over many further k-points) on 16 vCPUs (Intel Xeon).", "Together these used 12 vCPU-minutes."]}}